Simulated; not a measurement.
{"formula": "Y4Si2O7S3", "space_group": "I4_1/amd", "property": "doping limits", "method": {"name": "r²SCAN supercells of the charged native defects, at one k-point, corrected for their size, and set against HSE06's band edges", "program": "VASP 6.6.1, with our DFT code for the band edges and the permittivity, and pydefect 0.10.1 for the correction", "known_error": "Where two crystals' limits differed by 0.75 eV or more, the one with the lower value had reached the higher measured carrier density in 26 of 26 p-type pairs, mostly against three oxides, and 36 of 47 n-type ones, and in wide gaps the limits can be too hopeful by 0.7 eV or more."}, "notes": ["The limits are from vacancies of Y, Si, O and S; the vacancy of a whole Si₂O₇ ion; interstitial Y, Si, O and S; the antisites O on Y, O on Si, S on Y, S on Si, Y on O, Y on S, Si on O, Si on Y, Y on Si and Si on S. Net charges are in brackets, with any spin. With its electrons paired, each is taken at its usual charges, or, if it has none, at growing charges of both signs, up to one that is too great for it, and beyond 4 only as far as its ions' full charges lead. Unpaired electrons are tried where one of those states has a level for them. A listed state needn't be the defect's stable one anywhere in the gap, and at a high charge may include carriers that the host traps beside it. No molecular ion was calculated as an interstitial. The supercell has 64 atoms, and its images lie 10.7 Å apart. There, at one mean-value k-point, away from Γ, VASP relaxed 192 defect structures with PBEsol, and then, with r²SCAN, each defect's best at each charge that it held. A relaxation stops, often at its first step in the second functional, once it is predicted to gain under 4 meV more in the first or 8 meV in the second, and that gain is counted. One that runs out of steps may have up to 50 meV left. The size correction (after Kumagai and Oba) uses a static permittivity of 16.4 to 19.5 by axis.", "A limit is the Fermi level at which the first of these native defects costs nothing, and says nothing of whether a dopant dissolves or is shallow.", "The remaining notes are on the crystal's structure and ground state.", "The gap in r²SCAN is typically 20 to 30% too narrow, by our tests."], "caution": "Some of these results are doubtful; see the notes after them.", "structure": {"origin_choice": 2, "cell": {"a": 11.674, "c": 13.638}, "sites": [["Y", "16g", 0.1718, 0.4218, 0.875], ["Y", "16h", 0, 0.0136, 0.3409], ["Si", "16h", 0, 0.1249, 0.0961], ["O", "8e", 0, 0.25, 0.1482], ["O", "16h", 0, 0.0178, 0.1738], ["O", "32i", 0.1224, 0.1089, 0.0415], ["S", "4a", 0, 0.75, 0.125], ["S", "4b", 0, 0.25, 0.375], ["S", "16f", 0.3535, 0, 0]], "relaxed_in": "r²SCAN", "starting_structure": "a measured one from the Crystallography Open Database"}, "values": {"host_band_gap_eV": 3.53, "p_type_limit_above_valence_band_eV": 0.78, "n_type_limit_below_conduction_band_eV": 0.8, "growth_for_these_limits": "the best for each doping"}, "ground_state": {"method": "r²SCAN", "program": "our DFT code", "energy_above_hull_meV_per_atom": 0, "magnetic_order": "none"}, "notes_on_the_results": {"notes": ["Aligned by the mean electrostatic potential, HSE06's valence-band top lies 0.43 eV below r²SCAN's, and its conduction-band bottom 0.13 eV above r²SCAN's, whose gap is 2.97 eV with the supercell's settings. The chemical potentials are bounded by the crystal's competing phases, calculated in our DFT code with r²SCAN at 0 K, and by O₂ at 1000 K and 1 bar, with free energies from CODATA and the NIST-JANAF tables. Any lower form of its own formula is ignored.", "p-type limit: 0.78 eV, counted from the valence-band top into the gap. With the Fermi level there, the S vacancy (2+) costs nothing. This is in the growth that favours p-type doping most, with chemical potentials, counted from the elements at 0 K, of −6.02 eV for Y, −3.62 eV for Si, −2.77 eV for O and 0.00 eV for S, in equilibrium with elemental S, solid Y₂S₃ (structure by analogy) and solid Y₂SiO₄S (structure by analogy).", "In that growth, with the Fermi level at the valence-band top, the formation energies, in the order in which the donors would pin it, are −1.56 eV for the S vacancy (2+), −0.07 eV for the O vacancy (2+), 0.76 eV for interstitial Si (4+), 1.29 eV for the Si₂O₇ vacancy (6+), 1.76 eV for the Si₂O₇ vacancy (7+, spin 1/2), 2.14 eV for Y on S (5+), 2.92 eV for Si on O (6+), 2.80 eV for the Si₂O₇ vacancy (5+, spin 1/2), 2.92 eV for Y on O (5+), 3.46 eV for Si on O (5+, spin 1/2), 2.31 eV for interstitial Y (3+), 3.23 eV for Si on O (4+), 3.43 eV for Y on S (4+, spin 1/2), 1.80 eV for S on Si (2+), 3.07 eV for interstitial Si (3+, spin 1/2), 4.70 eV for Y on O (4+, spin 1/2), 4.75 eV for Y on O (3+), 5.27 eV for Si on O (3+, spin 1/2), 1.76 eV for S on Y (+), 1.89 eV for the O vacancy (+, spin 1/2), 5.88 eV for Y on S (3+), 4.22 eV for interstitial Y (2+, spin 1/2), 2.50 eV for Si on Y (+), 5.32 eV for Si on O (2+), 5.48 eV for Y on O (2+, spin 1/2), 3.34 eV for O on Y (+), 7.94 eV for Y on S (2+, spin 1/2), 6.05 eV for O on Si (+, spin 1/2), 6.98 eV for Si on O (+, spin 1/2), 7.51 eV for Y on O (+) and 10.34 eV for Y on S (+, spin 1). Where a defect costs more at a greater charge, by these energies it never takes that charge with the Fermi level in the gap. For O on Y (3+) there is only a rough estimate from PBEsol, by which it would pin the Fermi level later. Around the S vacancy (2+), its 4 nearest Y (at first 2.84 Å away) move about 0.2 Å outwards, its 12 nearest O (at first 3.15 to 3.20 Å away) move about 0.15 Å inwards, and its 4 nearest Si (at first 3.35 Å away) move about 0.1 Å inwards.", "n-type limit: 0.80 eV, counted from the conduction-band bottom into the gap. With the Fermi level there, the Y vacancy (3−) costs nothing. This is in the growth that favours n-type doping most, with chemical potentials, counted from the elements at 0 K, of −3.31 eV for Y, 0.00 eV for Si, −4.58 eV for O and −1.81 eV for S, in equilibrium with elemental Si, solid Y₂S₃ (structure by analogy) and solid Y₂SiO₄S (structure by analogy). The limit depends on how stable solid Y₂S₃ and solid Y₂SiO₄S really are, for which only a predicted structure was used.", "In that growth, with the Fermi level at the conduction-band bottom, the formation energies, in the order in which the acceptors would pin it, are −2.40 eV for the Y vacancy (3−), −0.41 eV for interstitial O (2−), −0.87 eV for O on Y (5−), −0.74 eV for S on Y (5−), −0.55 eV for the Si vacancy (4−), 0.25 eV for S on Y (4−, spin 1/2), 0.28 eV for S on Y (3−), 0.96 eV for O on Si (6−), 0.77 eV for O on Y (4−, spin 1/2), 1.23 eV for O on Y (3−), 2.38 eV for Si on O (4−, spin 1), 1.94 eV for Si on O (3−, spin 1/2), 1.68 eV for Si on S (2−), 1.69 eV for interstitial S (2−), 1.70 eV for Si on O (2−), 2.42 eV for S on Y (2−, spin 1/2), 3.57 eV for O on Y (2−, spin 1/2), 6.14 eV for Y on O (3−), 2.29 eV for Y on Si (−), 2.59 eV for Si on O (−, spin 1/2), 7.89 eV for Y on S (3−), 5.48 eV for Y on O (2−, spin 1/2), 2.84 eV for Si on S (−, spin 1/2), 2.96 eV for interstitial S (−, spin 1/2), 6.92 eV for O on Si (2−), 7.69 eV for Y on S (2−, spin 1/2), 4.27 eV for S on Y (−), 5.50 eV for Y on O (−), 6.43 eV for O on Y (−) and 7.84 eV for Y on S (−, spin 1). Where a defect costs more at a greater charge, by these energies it never takes that charge with the Fermi level in the gap. For O on Si (4−) there is only a rough estimate from PBEsol, by which it would pin the Fermi level later. Around the Y vacancy (3−), its 3 nearest O (at first 2.28 to 2.43 Å away) move by 0.2 to 0.4 Å outwards, and its 2 nearest S (at first 2.77 Å away) move about 0.15 Å outwards.", "HSE06 often falls short in a gap this wide. DD-RSH-CAM, a hybrid whose exact exchange follows the crystal's screening in r²SCAN, puts the band edges 4.2 eV apart, by our DFT code and without spin–orbit coupling. In oxides that is often 0.5 eV or more too wide. With its edges in place of HSE06's, the same defects would give a p-type limit of 1.14 eV and an n-type limit of 1.10 eV. In our tests on four oxides and nitrides, published n-type limits lay within about 0.2 eV of DD-RSH-CAM's, and three p-type ones between the two hybrids'.", "O on Si (2+), S on Y (3+), S on Y (2+) and Si on Y (2+) are left out, since each doesn't hold that charge here, and takes electrons from the valence band or from distant atoms. The S vacancy (2−) and the S vacancy (−) are left out, since each doesn't hold that charge here, and gives electrons to the conduction band or to distant atoms. Whether a defect holds a charge was tested only in PBEsol or r²SCAN, so a state that is left out might be held with the Fermi level between r²SCAN's band edge and HSE06's. A hole or an electron in a wide orbital that is made of a band's own states is taken to move with that band's edge from r²SCAN to HSE06. The formation energies above include that change, which is 0.26 eV for Y on O (3−)."]}, "run_times": {"this_property": ["Our DFT code, r²SCAN single point (64 atoms, 16 k-points): 24 s on 4 vCPUs (Intel Xeon 6975P-C).", "Our DFT code, HSE06 single point with band energies (64 atoms, 16 k-points, bands at 1 k-point): 4.5 min on 32 vCPUs (AMD EPYC).", "Our DFT code, r²SCAN single point with band energies (64 atoms, 3×3×3 k-mesh, bands at 4 k-points): 14 s on 16 vCPUs (AMD EPYC).", "Our DFT code, r²SCAN DFPT Γ-point phonons, permittivity and Born charges with their ground state (64 atoms, 16 k-points, further k-points of its own for the field's response): 3.7 min on 16 vCPUs (AMD EPYC).", "pydefect, finite-size charge corrections, 259 runs: 2 to 8 s each on 4 vCPUs, summing to 9.7 min.", "Our DFT code, r²SCAN DFPT permittivity and Born charges with their ground state (64 atoms, 16 k-points, further k-points of its own for the field's response): 68 s on 16 vCPUs (AMD EPYC).", "Our DFT code, RPA@r²SCAN dielectric matrix at one q-point with its ground state (64 atoms, 1 k-point, 3,876 empty bands, 100 eV screening cutoff): 4.9 min on 16 vCPUs (AMD EPYC).", "Our DFT code, DD-RSH-CAM single point (64 atoms, 16 k-points): 4.4 min on 32 vCPUs (AMD EPYC).", "Our DFT code, DD-RSH-CAM's screened stand-in single point with band energies (64 atoms, 16 k-points, bands at 1 k-point): 8.8 min on 32 vCPUs (AMD EPYC).", "Its runs, timed or not, include those on the perfect crystal, and any on an element, but not those behind its hull of competing phases."]}}